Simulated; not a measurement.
{"formula": "RbTlCeCl6", "space_group": "P-31c", "property": "Bader charges", "method": {"name": "r²SCAN+rVV10, with Bader's analysis of the density", "program": "our DFT code", "known_error": "In our tests on over 100 crystals, our DFT code's and VASP's mean charges of an element differed by 0.01 e in the median, and by about 0.3 e at most, in perchlorates, where our DFT code's match a calculation with all the electrons."}, "notes": ["A Bader charge is not an oxidation state: in a salt it's usually smaller, and in an alloy it also counts how the atoms share the space.", "Our own script averages the atoms' charges, and gives any maximum of the density on a bond between two like atoms of a non-metal or metalloid to those atoms.", "The values leave out spin–orbit coupling.", "The remaining notes are on the crystal's structure and ground state.", "Without spin–orbit coupling, the gap in r²SCAN+rVV10 of a halide of Tl or Pb is typically about 10% too narrow."], "structure": {"cell": {"a": 7.919, "c": 11.244}, "sites": [["Rb", "2c", "1/3", "2/3", 0.25], ["Tl", "2b", 0, 0, 0], ["Ce", "2d", "2/3", "1/3", 0.25], ["Cl", "12i", 0.0615, 0.3882, 0.6192]], "relaxed_in": "r²SCAN+rVV10", "starting_structure": "a calculated one from the Alexandria database"}, "values": {"mean_charges_e": {"Rb": 0.88, "Tl": 0.8, "Ce": 2.21, "Cl": -0.65}, "mean_basin_volumes_Å3": {"Rb": 29.3, "Tl": 33.0, "Ce": 17.6, "Cl": 35.1}}, "ground_state": {"method": "r²SCAN+rVV10", "program": "our DFT code", "energy_above_hull_meV_per_atom": 57, "magnetic_order": "none"}, "notes_on_the_results": {"notes": ["The basins leave out 5% of the cell, where the density is under 0.001 electrons per bohr³."]}, "run_times": {"this_property": ["Our DFT code, r²SCAN+rVV10 single point with Bader charges (18 atoms, 81 k-points): 53 s on 16 vCPUs (Intel Xeon)."]}}